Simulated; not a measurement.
{"formula": "Ba4RhSe", "space_group": "C2/m", "property": "Bader charges", "method": {"name": "r²SCAN+rVV10, with Bader's analysis of the density", "program": "our DFT code", "known_error": "In our tests on over 100 crystals, our DFT code's and VASP's mean charges of an element differed by 0.01 e in the median, and by about 0.3 e at most, in perchlorates, where our DFT code's match a calculation with all the electrons."}, "notes": ["A Bader charge is not an oxidation state: in a salt it's usually smaller, and in an alloy it also counts how the atoms share the space.", "Our own script averages the atoms' charges, and gives any maximum of the density on a bond between two like atoms of a non-metal or metalloid to those atoms.", "The remaining notes are on the crystal's structure and ground state.", "r²SCAN+rVV10 can give a metal moments that are too large, or that the real one lacks, and can choose the wrong order."], "caution": "Some of these results are doubtful; see the notes after them.", "values": {"mean_charges_e": null}, "structure": {"cell": {"a": 15.111, "b": 4.572, "c": 8.109, "beta": 101.11}, "sites": [["Ba", "4i", 0.1131, 0, 0.3456], ["Ba", "4i", 0.3856, 0, 0.1188], ["Rh", "2a", 0, 0, 0], ["Se", "2d", 0, 0.5, 0.5]], "relaxed_in": "r²SCAN+rVV10", "starting_structure": "a calculated one from the Alexandria database"}, "ground_state": {"method": "r²SCAN+rVV10", "program": "our DFT code", "energy_above_hull_meV_per_atom": 81, "magnetic_order": "ferromagnetic", "kind_of_order_is_decided_in_this_method": false}, "notes_on_the_results": {"notes": ["A run for this analysis departs from the ground state's: a moment differs by 0.89 μB. So one of the two isn't converged, or they are in different states. For that reason its figures, which follow, don't count as the crystal's values.", "Bader charges, in e, as each element's mean: Ba +0.84, Rh −1.88 and Se −1.47.", "The atoms' regions have mean volumes, in Å³, of: Ba 47.1, Rh 44.0 and Se 42.6.", "The remaining notes are on the crystal's structure and ground state.", "The magnetic order is undecided, since no order with opposed spins was tried."]}, "run_times": {"this_property": ["Our DFT code, r²SCAN+rVV10 single point with Bader charges, 2 runs (6 atoms, 384 k-points, spin-polarised): 1.9 to 2.2 min each on 16 vCPUs (AMD EPYC)."]}}